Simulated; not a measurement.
{"formula": "CaAc2Si2", "space_group": "P4/mbm", "property": "optical response and colour of a metal", "method": {"name": "r²SCAN", "program": "dft", "known_error": "In our tests on 21 metals, its reflectance near 633 nm missed the measured one by 4 percentage points in the median, but by 19 to 28 in copper, TiN and AuAl₂, and in an earlier test by 38 in VN."}, "notes": ["The spectrum is that of independent particles, without local fields or spin–orbit coupling. The free electrons' damping isn't calculated, but taken as 0.1 eV. The transitions between bands are smeared by 0.1 eV, and their lifetimes, which would smooth peaks and dips, are left out.", "A reflectance is a flat surface's at normal incidence, and the colour is that of its mirror reflection in daylight. They and ε are means over polarisations. The film is free-standing and has that mean ε, and the sunlight is AM1.5G. The sphere is far smaller than the wavelength, and a value for a range is a mean over photon energy. The dip is the lowest clear local minimum from 390 to 750 nm, and its place is only rough.", "The lowest plasmon is taken as the first energy at which ε₁ rises through zero with an ε₂ under 2, or under 5 if that zero is sharp. The strongest peak of energy loss can lie far higher. Over 8 eV ε₁ often grazes zero, so the plasmon can be many eV wide, and another zero could have counted. Its energy hasn't been tested against measurement."], "structure": {"cell": {"a": 7.993, "c": 4.737}, "sites": [["Ca", "2a", 0, 0, 0], ["Ac", "4h", 0.1791, 0.6791, 0.5], ["Si", "4g", 0.3918, 0.8918, 0]], "relaxed_in": "r²SCAN", "starting_structure": "a calculated one from the Alexandria database"}, "values": {"unscreened_plasma_energy_of_free_electrons_eV": 2.1, "least_unscreened_plasma_energy_over_polarisations_eV": 2.02, "polarisation_of_plasmon_and_onset": "none, as they are those of the mean ε", "lowest_plasmon_eV": 12.11, "interband_onset_eV": null, "reflectance_percent": {"450 nm": 44, "550 nm": 49, "633 nm": 52, "650 nm": 52}, "permittivity_at_633_nm": {"ε1": 6.9, "ε2": 23}, "dip_in_reflectance": {"wavelength_nm": 480, "reflectance_percent": 44}, "interband_ε2": {"0.5 eV": 9.4, "0.75 eV": 9.3, "1 eV": 13, "1.25 eV": 18, "1.5 eV": 19, "2 eV": 23, "3 eV": 14, "5 eV": 7.0}, "colour_CIELAB": {"L*": 76, "a*": 3, "b*": 6, "C*": 7}, "sunlight_absorbed_by_an_opaque_piece_percent": 52, "daylight_through_a_10_nm_film_percent": 26, "width_of_hyperbolic_range_eV": 0.0, "absorption_of_a_small_sphere_in_water_um2_per_um3": {"400 to 700 nm": 14, "700 to 1350 nm": 3.5}, "mean_interband_ε2_from_800_to_2500_nm": 14}, "ground_state": {"method": "r²SCAN", "program": "dft", "energy_above_hull_meV_per_atom": 0, "magnetic_order": "none"}, "notes_on_the_results": {"notes": ["The free electrons' plasma energy is 2.10 eV (2.1 across c and 2.0 along c). The mean ε₁ first rises through zero at 0.38 eV, but with an ε₂ of 14 that is too damped to count as a plasmon. The lowest zero that is sharp, or has little loss, is the plasmon at 12.11 eV.", "Up to 8 eV, the mean ε₂ of the transitions between bands has a local peak of 23 at 1.9 eV. It is already over 1 at 0.3 eV, the lowest energy that is looked at, so no onset is given. A clear window, in which it stays under 1 just above the plasmon, is looked for only where the plasmon lies under 5 eV.", "At 633 nm, depending on the polarisation, it reflects 53% across c and 51% along c, a contrast of 2 points.", "The absorption of a small sphere of it in water has no strong, clear peak between 0.5 and 5 eV, but rises to 75 μm² per μm³ by 5 eV. The sphere's plasmon needs ε₁ near −3.5 and a small ε₂.", "From 3.20 eV to 3.45 eV, ε₁ is negative for one polarisation and positive for another, and that is the widest of several such stretches. But to count as hyperbolic it has to be larger in size than ε₂ in both, and no such range is 0.05 eV wide. Within that stretch it comes nearest at 3.32 eV, where ε is −0.82 + 13i across c and 0.50 + 13i along c."]}, "run_times": {"this_property": ["r²SCAN single point with independent-particle optics (10 atoms, 192 k-points, 140 empty bands, k·p interpolation between the k-points): 18 min on 4 vCPUs (AMD EPYC)."]}}